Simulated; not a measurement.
{"formula": "Ga2ZrF6", "space_group": "C2/m", "property": "band gap", "method": {"name": "HSE06, without phonons or spin–orbit coupling, but for the values that name the coupling", "program": "dft", "known_error": "In our tests on 31 oxides and halides of Zn, Cd, Ga, In, Ge, Sn or Sb, HSE06's gap was nearly always narrower than the measured one, by 0.55 eV on average."}, "notes": ["HSE06's band edges were sought on its k-mesh, at points where the ground state's bands lie at or near their edges, and where its own levels pointed to a narrower gap. So a place that symmetry doesn't fix is usually taken from those bands, and is only rough.", "Coordinates of k are in the reciprocal axes of the conventional cell."], "structure": {"cell": {"a": 9.456, "b": 5.629, "c": 5.795, "beta": 89.65}, "sites": [["Ga", "4i", 0.342, 0, 0.4289], ["Zr", "2a", 0, 0, 0], ["F", "4i", 0.135, 0, 0.2667], ["F", "8j", 0.1139, 0.2543, 0.8385]], "relaxed_in": "r²SCAN+rVV10", "starting_structure": "a calculated one from the Alexandria database"}, "values": {"band_gap_eV": 2.73, "gap_type": "indirect", "valence_top_at": "Γ", "conduction_bottom_at": "near k = (0, 0.6, 0)", "least_direct_gap_eV": 3.09, "least_direct_gap_at": "Γ", "band_gap_with_spin_orbit_eV": 2.72}, "ground_state": {"method": "r²SCAN+rVV10", "program": "dft", "energy_above_hull_meV_per_atom": 177, "band_gap_eV": 2.27, "magnetic_order": "none"}, "notes_on_the_results": {"notes": ["The gap with spin–orbit coupling is HSE06's, less the 0.01 eV that the coupling takes from the gap in r²SCAN on this structure."]}, "run_times": {"this_property": ["HSE06 single point with band energies (9 atoms, 4×4×4 k-mesh, bands at 2 k-points): 18 s on 16 vCPUs (AMD EPYC).", "r²SCAN single point, 2 runs (9 atoms): 7 s (60 k-points) and 11 s (240 k-points) on 4 vCPUs (AMD EPYC).", "r²SCAN single point with band energies, 3 runs (9 atoms, 60 k-points): from 6 s (bands at 15 k-points) to 15 s (bands at 129 k-points) on 4 vCPUs, summing to 31 s.", "r²SCAN+SOC single point with band energies (9 atoms, 60 k-points, with a search for the band edges over many further k-points): 9 s on 16 vCPUs (AMD EPYC).", "Together these used 10 vCPU-minutes.", "Of these, the runs added for a study of the band edges with spin–orbit coupling (methods run: r²SCAN, r²SCAN+SOC) used 5.7 vCPU-minutes.", "A calculation may also rest on runs that weren't added for it."]}}